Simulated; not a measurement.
{"formula": "Cs4Rb3AgCl8", "space_group": "C2/m", "property": "effective masses", "method": {"name": "r²SCAN+rVV10 without spin–orbit coupling or phonons, as the bare bands' conductivity masses, averaged over each edge's carriers at 300 K", "program": "The DFT code and BoltzTraP2 26.3.1", "known_error": "We have no test on bands as narrow as its holes', whose masses depend strongly on the functional, and whose real carriers often hop as small polarons, while in our tests the electrons' masses of 12 semiconductors were 8% off HSE06's."}, "notes": ["A carrier's mass is the harmonic mean over directions.", "The distance to the next band is the least at one k-point, among the states within 0.1 eV of the edge.", "Values are capped at 50 mₑ. A heavier mass is only rough, and the interpolation's noise can make it far too light.", "The calculated cell is nearly 4 copies of a smaller one. That folds the bands, so the next band can be the same one, brought from another wavevector.", "The remaining notes are on the crystal's structure and ground state.", "r²SCAN+rVV10 puts Cu's and Ag's filled d levels too high, so such a compound's gap is typically 1 to 2 eV too narrow, and can close."], "values": {"electron_mass_mₑ": 0.47, "electron_masses_by_direction_mₑ": {"along b": 0.44, "at 7° from c": 0.45, "at 7° from the normal to the bc plane": 0.52}, "electron_density_of_states_mass_mₑ": 0.46, "effective_density_of_conduction_states_at_300_K_per_cm3": 7.8e+18, "distance_to_the_next_conduction_band_eV": 1.01, "hole_mass_mₑ": 8.0, "hole_masses_by_direction_mₑ": {"along b": 5.1, "along c": 5.7, "normal to the bc plane": "over 50"}, "hole_density_of_states_mass_mₑ": 9.5, "effective_density_of_valence_states_at_300_K_per_cm3": 7.3e+20, "distance_to_the_next_valence_band_eV": 0.28}, "structure": {"cell": {"a": 16.31, "b": 9.215, "c": 9.373, "beta": 125.67}, "sites": [["Cs", "2a", 0, 0, 0], ["Cs", "2b", 0, 0.5, 0], ["Cs", "4f", 0.25, 0.25, 0.5], ["Rb", "2c", 0, 0, 0.5], ["Rb", "4e", 0.25, 0.25, 0], ["Ag", "2d", 0, 0.5, 0.5], ["Cl", "4i", 0.259, 0, 0.2478], ["Cl", "4i", 0.244, 0, 0.756], ["Cl", "8j", 0.0052, 0.2762, 0.719]], "relaxed_in": "r²SCAN+rVV10", "starting_structure": "a calculated one from the Alexandria database"}, "ground_state": {"method": "r²SCAN+rVV10", "program": "dft", "energy_above_hull_meV_per_atom": 72, "magnetic_order": "none"}, "notes_on_the_results": {"notes": ["Holes: 5.08 mₑ along b, 5.69 along c and 570 normal to the bc plane, with a harmonic mean of 8.01. Their density-of-states mass, with all bands and valleys, is 9.46 mₑ. At the edge's own wavevector, the next band lies 0.36 eV lower. Among the states within 0.1 eV of the edge, that vertical distance falls to about 0.28 eV."]}, "run_times": {"this_property": ["r²SCAN+rVV10 single point with band energies, 5 runs (16 atoms, 16 k-points): from 16 s (bands at 153 k-points) to 58 s (bands at 320 k-points) on 16 vCPUs, summing to 2.5 min.", "BoltzTraP2, band interpolation and Boltzmann transport (16 atoms, 3 bands, 414 irreducible k-points): 4 s on 4 vCPUs (AMD EPYC).", "Together these used 41 vCPU-minutes."]}}